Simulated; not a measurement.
{"formula": "CeHo3S6", "space_group": "P2_1/m", "property": "band gap", "method": {"name": "HSE06, without phonons or spin–orbit coupling", "program": "our DFT code", "known_error": "We have no test on such magnets, and in our tests on 44 magnetic insulators of 3d metals HSE06 missed the measured gap by 0.7 eV on average."}, "notes": ["Real 4f levels can lie within the gap, and absorb light below it.", "The remaining notes are on the crystal's structure and ground state.", "Ho is calculated as trivalent, with its 4f electrons held in the core, so their moment and levels are left out. Its PAW file is pslibrary's, regenerated with an added f projector that was set by agreement with VASP.", "r²SCAN leaves the 4f electron of trivalent Ce at the Fermi level, which can make an insulator a metal. A partly filled 4f shell has several states in r²SCAN, and a calculation can end in one that is up to 0.1 eV per atom above the lowest.", "r²SCAN can choose the wrong magnetic order, or give one to a crystal that really has none."], "caution": "The crystal's structure or ground state is in some doubt; see the notes after the results.", "structure": {"cell": {"a": 11.041, "b": 3.98, "c": 11.305, "beta": 108.8}, "sites": [["Ce", "2e", 0.0494, 0.25, 0.1944], ["Ho", "2e", 0.1611, 0.25, 0.587], ["Ho", "2e", 0.4422, 0.25, 0.3331], ["Ho", "2e", 0.6792, 0.25, 0.0015], ["S", "2e", 0.1192, 0.25, 0.9631], ["S", "2e", 0.394, 0.25, 0.558], ["S", "2e", 0.478, 0.25, 0.1115], ["S", "2e", 0.7329, 0.25, 0.7714], ["S", "2e", 0.8033, 0.25, 0.2511], ["S", "2e", 0.9178, 0.25, 0.5928]], "relaxed_in": "r²SCAN", "starting_structure": "a calculated one from the Materials Project"}, "values": {"band_gap_eV": 1.77, "gap_type": "direct", "valence_top_at": "Γ", "conduction_bottom_at": "Γ", "least_direct_gap_eV": 1.77}, "ground_state": {"method": "r²SCAN", "program": "our DFT code", "energy_above_hull_meV_per_atom": 0, "band_gap_eV": 0.46, "magnetic_order_without_the_4f_moments_of_Ho": "ferromagnetic", "kind_of_order_is_decided_in_this_method": false}, "notes_on_the_results": {"notes": ["Both edges belong to the majority spin.", "The remaining notes are on the crystal's structure and ground state.", "The magnetic order is undecided, since the lowest states are too close to rank with confidence.", "The gap depends on the order: in r²SCAN and on the same k-points, another state, with opposed spins and no net moment, has a gap that is 0.06 eV wider."]}, "run_times": {"this_property": ["Our DFT code, HSE06 single point with band energies (20 atoms, 20 k-points, bands at 5 k-points, spin-polarised): 58 min on 32 vCPUs (AMD EPYC)."]}}